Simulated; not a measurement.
{"formula": "SrBiRhO6", "space_group": "P-31c", "property": "magnetic ordering temperature, exchange couplings and magnons", "method": {"name": "r²SCAN linear response, with a classical Monte Carlo", "program": "The DFT code and UppASD 6.0.2"}, "notes": ["These values belong to the calculated collinear order, which may well not be the real one, and another order would have others.", "The spins are turned slightly, with all the electrons free to relax, and the energy is mapped on E = −Σ J e·e over pairs of unit vectors, so a positive J favours parallel spins.", "The Curie–Weiss temperature is much rougher than an ordering temperature, and can have the wrong sign where couplings compete.", "A coupling's neighbours are the number of such pairs that an atom of its first site has, on average.", "The values leave out spin–orbit coupling.", "The remaining notes are on the crystal's structure and ground state.", "Without a U, r²SCAN can turn an insulating oxide or halide with moments into a metal.", "The magnetic orders were compared without spin–orbit coupling, which is strong on Rh, and can change which is lowest.", "r²SCAN can give a metal moments that are too large, or that the real one lacks, and can choose the wrong order."], "caution": "Some of these results are doubtful; see the notes after them.", "structure": {"cell": {"a": 5.396, "c": 10.642}, "sites": [["Sr", "2b", 0, 0, 0], ["Bi", "2c", "1/3", "2/3", 0.25], ["Rh", "2d", "2/3", "1/3", 0.25], ["O", "12i", 0.0254, 0.3832, 0.6458]], "relaxed_in": "r²SCAN", "starting_structure": "a calculated one from the Alexandria database"}, "values": {"neel_temperature_K": 163, "mean_field_temperature_K": 347, "curie_weiss_temperature_K": 347, "model_keeps_the_order": true, "magnon_bandwidth_meV": 142, "mean_spins_with_what_they_induce_μB": {"Rh": 2.0}, "chief_couplings": [{"pair": "Rh–Rh", "distance_Å": 5.4, "neighbours": 6, "spins": "parallel", "J_meV": 15.7}, {"pair": "Rh–Rh", "distance_Å": 6.17, "neighbours": 2, "spins": "opposed", "J_meV": 0.1}, {"pair": "Rh–Rh", "distance_Å": 6.17, "neighbours": 4, "spins": "opposed", "J_meV": -0.08}, {"pair": "Rh–Rh", "distance_Å": 9.35, "neighbours": 6, "spins": "parallel", "J_meV": -0.8}]}, "ground_state": {"method": "r²SCAN", "program": "dft", "energy_above_hull_meV_per_atom": 79, "magnetic_order": "antiferromagnetic", "kind_of_order_is_decided_in_this_method": false}, "notes_on_the_results": {"notes": ["An oxide or a halide without a gap is often a false metal, whose couplings can be far from the real crystal's.", "In this calculation it is a metal. The moment on O (0.16 μB) counts as induced, and not as a spin. Induced moments are by Hirshfeld's partitioning.", "All of one atom's couplings add up to: Rh +89.6 meV. In such a sum each counts as positive where it favours this order. The model fades them out between 12 and 24 Å, and each sum is of the faded ones, though the chief couplings are given whole. In the model, parallel spins lie 0.03 meV per spin above this order, with the structure held.", "In the model this order is stable against every small turn, so no spiral, canting or other order lies lower.", "In one direction its order has next to no stiffness, since its layers or chains are hardly coupled or since couplings cancel, and a lone layer or chain of such spins never quite orders. So the Monte Carlo's figure is only an estimate: the temperature at which the order spreads across the finite sample that was simulated, or across one of its layers. Whether and where the real crystal orders would depend on its anisotropy and on quantum fluctuations, which are left out.", "The magnons are from linear spin-wave theory without anisotropy, and a softer mode lies below the long waves, so no speed is given for them. The higher magnons would be broadened by the electrons' spin flips.", "The response is on a k-mesh of 405 points, with a smearing of 0.1 eV.", "A metal's distant couplings converge slowly. In our test on 142 metals of up to 16 atoms, by the force theorem, a k-mesh 1.5 times as fine, with the couplings faded out by 36 Å, changed the mean-field temperature by a median 1%. It changed those stiffnesses and magnon speeds that we would give as values by a median 3%, and one in ten by over 14%, and it reversed the order's stability against small turns in 9 of the metals.", "The remaining notes are on the crystal's structure and ground state.", "The magnetic order is undecided, since the lowest states are too close to rank with confidence.", "A distortion to a lower symmetry strains the crystal by up to 0.2%, which is averaged out in the structure that is given."]}, "run_times": {"this_property": ["r²SCAN single point (18 atoms, 60 k-points, spin-polarised, light settings): 10 s on 16 vCPUs (AMD EPYC).", "r²SCAN single point with exchange couplings (18 atoms, 405 k-points, spin-polarised): 18 min on 16 vCPUs (Intel Xeon).", "UppASD, classical Heisenberg Monte Carlo temperature scan with the model's ground state and spin waves (2 spins and 442 couplings per cell, supercells of some thousands of spins): 3.6 min on 2 vCPUs (AMD EPYC).", "Together these used 4.8 vCPU-hours."]}}